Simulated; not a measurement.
{"formula": "LaYCo3", "space_group": "Cmcm", "property": "electric field gradients and quadrupole couplings", "method": {"name": "r²SCAN", "program": "dft", "known_error": "In our tests on 74 crystals, none a known magnet or with a U, 83 quadrupole couplings lay typically 10% from the measured ones, but small ones can be far off, and in four salts with nearly degenerate d orbitals Fe's Mössbauer splittings were mostly 1.6 to 3 times too large."}, "notes": ["The gradients are for atoms at rest. Vzz is the tensor's principal value of largest size. A coupling is the size of eQVzz/h, for the isotope's tabulated quadrupole moment Q (Stone, IAEA, INDC(NDS)-0833, 2021). A site's number counts its element's sites in the structure's order.", "The gradients are those of the magnetic state, whose order, uneven filling of the orbitals or slight distortion can give a site a gradient or an asymmetry that the structure's symmetry forbids. Where it makes a site's atoms differ, the largest is given. An NQR line leaves out the hyperfine field of that order, which would split it.", "The remaining notes are on the crystal's structure and ground state.", "r²SCAN puts the magnetic metals Cr, Fe and Co too low in energy beside many of their compounds, so one that has been made can seem unstable, most of all where that element is among its competing phases.", "r²SCAN can give a metal moments that are too large, or that the real one lacks, and can choose the wrong order."], "caution": "Some of these results are doubtful; see the notes after them.", "values": {"sites": {"La": {"Vzz_1e21_V_per_m2": -9.28, "asymmetry": 0.17, "isotope": "139La", "quadrupole_coupling_size_MHz": 46.2, "highest_NQR_line_MHz": 9.88}, "Y": {"Vzz_1e21_V_per_m2": -2.95, "asymmetry": 0.14}, "Co1": {"Vzz_1e21_V_per_m2": 3.48, "asymmetry": 0.42, "Vzz_axis": "along a", "isotope": "59Co", "quadrupole_coupling_size_MHz": 35.4, "highest_NQR_line_MHz": 7.45}, "Co2": {"Vzz_1e21_V_per_m2": 4.4, "asymmetry": 0.05, "Vzz_axis": "along a", "isotope": "59Co", "quadrupole_coupling_size_MHz": 44.7, "highest_NQR_line_MHz": 9.57}, "Co3": {"Vzz_1e21_V_per_m2": 2.92, "asymmetry": 0.86, "Vzz_axis": "along a", "isotope": "59Co", "quadrupole_coupling_size_MHz": 29.6, "highest_NQR_line_MHz": 5.84}}}, "structure": {"cell": {"a": 4.278, "b": 23.612, "c": 3.975}, "sites": [["La", "4c", 0, 0.0726, 0.25], ["Y", "4c", 0, 0.7933, 0.25], ["Co", "4c", 0, 0.3772, 0.25], ["Co", "4c", 0, 0.4754, 0.25], ["Co", "4c", 0, 0.669, 0.25]], "relaxed_in": "r²SCAN", "starting_structure": "a calculated one from the Alexandria database"}, "ground_state": {"method": "r²SCAN", "program": "dft", "energy_above_hull_meV_per_atom": 88, "magnetic_order": "antiferromagnetic"}, "notes_on_the_results": {"notes": ["By Löwdin's projections, Co1's d orbitals hold 7.82 electrons, and dxy + dx²−y² − (dxz + dyz)/2 − dz² is −0.02, with z along the axis of Vzz; Co2's d orbitals hold 7.80 electrons, and dxy + dx²−y² − (dxz + dyz)/2 − dz² is 0.00, with z along the axis of Vzz; Co3's d orbitals hold 7.85 electrons, and dxy + dx²−y² − (dxz + dyz)/2 − dz² is +0.03, with z along the axis of Vzz. These counts move charge from anions to cations, so they compare only between sites with like neighbours, and to about 0.03 electron. A positive imbalance makes Vzz more positive, but uneven p orbitals, which aren't counted, often outweigh it.", "At La and Y, a coarser mesh of k-points may change the gradient by up to a quarter, or by 0.04 × 10²¹ V/m² where it is small.", "Where the asymmetry is near 1, Vzz's sign and axis say little.", "The remaining notes are on the crystal's structure and ground state.", "In its magnetic order, a distortion shifts atoms by up to 0.03 Å, which is averaged out in the structure that is given."]}, "run_times": {"this_property": ["r²SCAN single point with electric field gradients, 2 runs (20 atoms, spin-polarised): 71 s (240 k-points) and 3.0 min (448 k-points) on 16 vCPUs (AMD EPYC).", "r²SCAN single point (20 atoms, 240 k-points, spin-polarised): 1.7 min on 16 vCPUs (AMD EPYC).", "Together these used 93 vCPU-minutes."]}}